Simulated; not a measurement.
{"formula": "Cr5Ge3", "space_group": "I4/mcm", "property": "relaxed structure and ground state", "method": {"name": "rVV10", "program": "VASP 6.6.1", "in_general": "The crystal is relaxed with density functional theory in VASP, a plane-wave PAW code, using rVV10, a nonlocal van der Waals functional, with spin. DFT starts from a learned potential's guess (PET-MAD or PET-OMat) where that lies near the starting structure, and from the starting structure too where the guess goes far. A few collinear magnetic orders are tried wherever a moment survives, and the relaxation keeps the starting symmetry unless such an order lowers it. All this is at 0 K, for perfectly ordered crystals, without zero-point energy, spin–orbit coupling or a Hubbard U. VASP gives the energies, forces and stresses, and our own optimiser moves the atoms and the cell, with the stress corrected for the finite cutoff.", "caveats": ["This functional's exchange is a GGA's, which makes a magnetic insulator's gap far too narrow, or closes it. In our test rev-vdW-DF2 gave NiCl₂ 1.0 eV, where HSE06 gave 4.2."]}, "notes": ["This functional's exchange is a GGA's, which makes a magnetic insulator's gap far too narrow, or closes it. In our test rev-vdW-DF2 gave NiCl₂ 1.0 eV, where HSE06 gave 4.2."], "caution": "Some of these results are doubtful; see the notes after them.", "structure": {"cell": {"a": 9.378, "c": 4.75}, "sites": [["Cr", "4b", 0, 0.5, 0.25], ["Cr", "16k", 0.0783, 0.2342, 0], ["Ge", "4a", 0, 0, 0.25], ["Ge", "8h", 0.1664, 0.6664, 0]], "relaxed_in": "rVV10", "starting_structure": "a calculated one from the Materials Project", "before_relaxation": {"space_group": "I4/mcm", "cell": {"a": 9.321, "c": 4.717}, "sites": [["Cr", "4b", 0, 0.5, 0.25], ["Cr", "16k", 0.0782, 0.2351, 0], ["Ge", "4a", 0, 0, 0.25], ["Ge", "8h", 0.1666, 0.6666, 0]]}}, "values": {"volume_Å3_per_atom": 13.05, "density_g_per_cm3": 7.6, "formation_energy_eV_per_atom": 0.106, "band_gap_eV": 0.0, "magnetic_order": "antiferromagnetic", "net_spin_moment_μB_per_formula_unit": 0.0, "largest_atomic_spin_moment_μB": 1.12}, "notes_on_the_results": {"notes": ["Relaxed Cr₅Ge₃: space group I4/mcm, 16 atoms in the primitive cell, 13.05 Å³ per atom, 7.60 g/cm³", "Neighbours: Cr1 has 10 Cr (2 at 2.37 and 8 at 2.86 Å) and 4 Ge at 2.51 Å. Cr2 has 6 Ge (2 at 2.48, 2 at 2.60 and 2 at 2.68 Å) and 5 Cr (1 at 2.49, 2 at 2.79 and 2 at 2.86 Å). Ge1 has 2 Ge at 2.37 Å and 8 Cr at 2.60 Å. Ge2 has 10 Cr (4 at 2.48, 2 at 2.51 and 4 at 2.68 Å).", "Formation energy: 0.106 eV per atom, from antiferromagnetic bcc Cr (space group Im-3m) and Ge (space group Fd-3m).", "Magnetism: antiferromagnetic, with no net moment. Spins are opposed in all of the Cr2–Cr2 pairs at 2.79 Å and in none at 4.01 Å. The spins form (110) layers 1.0 to 2.5 Å apart, two up and two down. The moments within atomic spheres, whose radii are about 0.4 of each atom's shortest bond and so grow with it, are Cr2 ±1.12 and ±0.50 μB.", "This is the lowest state found from 81 collinear starts. On the structure relaxed from parallel spins, rougher runs with fewer k-points give the states these energies in meV per magnetic atom, by the share of pairs that are opposed: none of Cr2–Cr2 at 2.46 Å, all at 2.79 Å and all at 3.28 Å (0.5 μB on only 4/5 of the Cr), −2.8; this order (all of Cr2–Cr2 at 2.46 Å, all at 2.79 Å and none at 3.28 Å), −2.7; none of Cr2–Cr2 at 2.46 Å, all at 2.79 Å and all at 3.28 Å (0.4 μB on only 4/5 of the Cr), −2.5; all of Cr1–Cr1 at 2.37 Å, all of Cr2–Cr2 at 2.46 Å, half at 2.79 Å and half at 3.28 Å (0.2 to 0.7 μB on Cr), −2.0; no moments, 0. With each relaxed and with the full k-points, this state lies 6.1 meV per magnetic atom below the state without moments. The order that is lowest in the list has no final run to set against this one, so the pattern of the opposed spins is in doubt. The list leaves out further states, from −2.5 up. The atoms that count as magnetic here are 2/5 of the Cr.", "This order shifts atoms by up to 0.01 Å, which is averaged out in the structure above.", "Band gap (rVV10): none, so it is a metal. The density of states at the Fermi level, averaged over about 0.1 eV, is 0.94 per eV per atom."], "on_the_method": {"caveats": ["The order that is lowest in the list has no final run to set against this one, so the pattern of the opposed spins is in doubt."]}}, "run_times": {"this_calculation": ["VASP, rVV10 single point, 86 runs: from 72 s (16 atoms, 24 k-points, spin-polarised, light settings) to 27 min (32 atoms, 80 k-points, spin-polarised, light settings) on 32 vCPUs, summing to 15 h.", "The learned potential PET-OMat, finite-difference Hessian to precondition DFT's relaxation, 11 runs (16 atoms): 8 to 15 s each on 4 vCPUs, summing to 2.0 min.", "VASP, rVV10 relaxation, 11 runs (16 atoms, spin-polarised): from 16 min (160 k-points, 4 steps) to 3.0 h (160 k-points, 9 steps) on 32 vCPUs, summing to 7.9 h.", "VASP, rVV10 single point with band energies (16 atoms, 288 k-points, bands at 183 k-points, spin-polarised): 37 min on 32 vCPUs (Intel Xeon).", "Together these used 750 vCPU-hours."]}}